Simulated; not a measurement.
{"formula": "YMg14Ga", "space_group": "P-6m2", "property": "electric field gradients and quadrupole couplings", "method": {"name": "r²SCAN", "program": "dft", "known_error": "In our tests on 74 crystals, 83 quadrupole couplings of various elements lay typically 10% from the measured ones, and within 25% four times in five, though small ones can be far off."}, "caution": "Some of these results are doubtful; see the notes after them.", "structure": {"cell": {"a": 6.424, "c": 10.236}, "sites": [["Y", "1a", 0, 0, 0], ["Mg", "2h", "1/3", "2/3", 0.2392], ["Mg", "3j", 0.5067, 0.4933, 0], ["Mg", "3k", 0.4963, 0.5037, 0.5], ["Mg", "6n", 0.8356, 0.1644, 0.2607], ["Ga", "1b", 0, 0, 0.5]], "relaxed_in": "r²SCAN", "starting_structure": "a calculated one from the Alexandria database"}, "values": {"sites": null}, "ground_state": {"method": "r²SCAN", "program": "dft", "energy_above_hull_meV_per_atom": 96, "magnetic_order": "none"}, "notes_on_the_results": {"notes": ["The gradients are for atoms at rest. Vzz is the tensor's principal value of largest size, in 10²¹ V/m², and η its asymmetry. C_Q is the size of eQVzz/h, for ⁶⁹Ga, which has spin 3/2 and Q = +171 mb (Stone, IAEA, INDC(NDS)-0833, 2021). A site's number counts its element's sites in the structure's order. None is given as a value, since a gradient at Ga didn't settle.", "The gradient at Ga didn't settle, since its Vzz of about +0.15 changes by 0.27 on a coarser mesh of k-points.", "Vzz at other sites: Y +2.10, Mg1 −0.19, Mg2 −1.11, Mg3 −0.41, Mg4 −0.48.", "At another element's site that isn't called unsure, a coarser mesh of k-points may change the gradient by up to a quarter, or by 0.04 × 10²¹ V/m² where it is small.", "The remaining notes are on the crystal's structure and ground state.", "Another structure of this formula, one from the Materials Project in space group Amm2, lies 26 meV per atom below the crystal."]}, "run_times": {"this_property": ["r²SCAN single point with electric field gradients (16 atoms, 700 k-points): 8 s on 16 vCPUs (AMD EPYC).", "r²SCAN single point with electric field gradients (16 atoms, 320 k-points): 27 s on 4 vCPUs (Intel Xeon).", "Together these used 3.9 vCPU-minutes."]}}